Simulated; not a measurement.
{"formula": "La3Pt2Zn4", "space_group": "C2/m", "property": "orbital make-up of the electronic states", "method": {"name": "r²SCAN, with Löwdin's projections of the states", "program": "our DFT code", "known_error": "In our tests on 61 crystals, our DFT code and VASP agreed within 0.05 eV on a centre and 1 point on a share nine times in ten, but another choice of orbitals often changes a share by 10 to 60% of itself, and typically moves a centre by 0.1 eV, or by 0.3 for an early metal's d and 0.7 for a metal's p."}, "notes": ["Our DFT code projects the states on free atoms' orbitals, made orthogonal by Löwdin's method, and our own script averages over energy, so counts and shares are approximate.", "A shell's centre is the mean energy of the middle 80% of its filled states, over all its element's atoms, and its marks are the means around their 10% and 90% points. Its count includes its share of the bonds, so a formally empty shell has one too.", "In our tests against measurement (in arXiv:1505.05245 and arXiv:2007.11150), r²SCAN put the d states of Zn and Cd 1.6 to 3.2 eV too high.", "Energies are from the Fermi level, and states are counted down to −12 eV, or −17 for La 5d and Zn 3d. A shell may have gaps between its marks, so its centre is a mean and needn't be a level. Weight in a distant band can pull a mark far out, and the centre too.", "Densities of states are of both spins, and are converged to about 5%, except beside narrow peaks and in dips. Those at the Fermi level are averaged over about 0.1 eV, so beside a steep edge they take in its tail.", "The rest of the states lies in shells that aren't named, such as most elements' outer s, or in no orbital, as between the atoms. Most metals' empty p shells aren't projected on, so their neighbours' counts and shares take in part of that weight.", "The d shell of La is wide enough to take in part of the neighbours' states, so its weight in the filled states and at the Fermi level can be too high.", "The f shell of La is empty in the free atom, so its count is mixed in from other states, and its weight in the filled states and at the Fermi level depends much on the projection.", "These states are calculated without spin–orbit coupling, which would split Pt 5d."], "values": {"filled_shells": {"La 5d": {"electrons_per_atom": 2.5, "centre_eV": -2.39, "lower_mark_eV": -5.6, "upper_mark_eV": -0.3}, "La 4f": {"electrons_per_atom": 0.2, "centre_eV": -1.8, "lower_mark_eV": -4.5, "upper_mark_eV": -0.2}, "Pt 5d": {"electrons_per_atom": 9.1, "centre_eV": -3.32, "lower_mark_eV": -4.4, "upper_mark_eV": -2.5}, "Zn 3d": {"electrons_per_atom": 9.9, "centre_eV": -7.46, "lower_mark_eV": -7.8, "upper_mark_eV": -7.1}}, "states_at_the_fermi_level_per_eV_per_atom": 0.64, "mean_states_per_eV_per_atom_in_ranges_from_the_fermi_level": {"−1.5 to 0 eV": 0.47, "−0.3 to 0 eV": 0.56, "0 to 0.3 eV": 0.78, "0 to 1.5 eV": 0.76}, "shares_at_the_fermi_level_percent": {"La 5d": 52, "La 4f": 7, "Pt 5d": 5, "Zn 3d": 1, "the rest": 35}, "states_at_the_fermi_level_per_eV_per_atom_of_its_element": {"La 5d": 1.01, "La 4f": 0.13, "Pt 5d": 0.15, "Zn 3d": 0.007}}, "structure": {"cell": {"a": 11.195, "b": 4.43, "c": 8.65, "beta": 109.74}, "sites": [["La", "2a", 0, 0, 0], ["La", "4i", 0.3227, 0, 0.3449], ["Pt", "4i", 0.3925, 0, 0.7271], ["Zn", "4i", 0.0409, 0, 0.3786], ["Zn", "4i", 0.2763, 0, 0.945]], "relaxed_in": "r²SCAN", "starting_structure": "a calculated one from the Alexandria database"}, "ground_state": {"method": "r²SCAN", "program": "our DFT code", "energy_above_hull_meV_per_atom": 18, "magnetic_order": "none"}, "notes_on_the_results": {"notes": ["Within 1.5 eV of the Fermi level the density of states, per eV and atom and averaged over about 0.1 eV, is highest (0.96) at +0.40 eV. Within 1.5 eV of the Fermi level it is lowest (0.25) at −1.25 eV."]}, "run_times": {"this_property": ["Our DFT code, r²SCAN single point with density of states (9 atoms, 405 k-points, 2,048-point k-mesh for the density of states): 36 s on 16 vCPUs (AMD EPYC)."]}}